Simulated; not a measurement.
{"film": "NiAl", "face": "NiAl(100)", "precursor": "Ni(dmap)2", "co_reactants": ["AlH(CH3)2"], "abbreviations": {"Hdmap": "1-dimethylamino-2-propanol, C5H13NO", "dmap": "1-dimethylamino-2-propoxide, C5H12NO"}, "about": "A calculated cycle of thermal atomic layer deposition (ALD), in growth on one face of the film itself, so it says nothing of nucleation on another material. Its values are calculated, and use a measurement only where they say so. The precursor and the process may never have been tried, and volatility wasn't calculated. * marks an adsorbed species, (g) a gas and (s) a solid. Formulas show which atoms are joined, and no multiple bonds.", "caveat": "In rev-vdW-DF2's tests of this slab with Cl, CO and an adatom, a finer k-mesh than the energies' moved an energy of adsorption by up to 0.02 eV (1.4%), a wider cell (where the site was the same) by 0.007 eV (0.4%), and more held layers by 0.03 eV (1.9%), where the percentages are of those energies' mean size.", "series": ["Thermal ALD on NiAl(100) with AlH(CH3)2, in which the metal's precursor changes", "Thermal ALD on NiAl(100) from Ni(dmap)2, in which the co-reactant changes", "Thermal ALD from Ni(dmap)2 and AlH(CH3)2, in which the film or its face changes"], "conditions": "Ni(dmap)2 at 10 Pa for 2 s, then AlH(CH3)2 at 100 Pa for 10 s, each followed by 5 s in vacuum. Single AlH(CH3)2 units are in equilibrium with larger molecules, which are taken to land as such units with no barrier.", "method": {"slab": "The slab was cut from the crystal at rev-vdW-DF2's lattice (a = 2.881 Å), and is 8.6 Å thick, with its lowest 57% of atoms held and Al outermost. In rev-vdW-DF2 its surface energy is 26% above that of the lowest face that was tried, (110), at chemical potentials midway between those of the film's equilibria with its two neighbouring solids.", "dft": "Plane-wave PAW DFT in our DFT code. Each adsorbed fragment and each step was calculated alone on a slab about 11 to 14 Å wide. Learned potentials proposed poses and paths, and rev-vdW-DF2 gave the structures and the adsorbates' harmonic vibrations. r²SCAN+rVV10, optB88-vdW and RPBE are single points on those. optB88-vdW is close kin to rev-vdW-DF2, so their agreement shows little. RPBE has no dispersion, and can leave a molecule unbound on those structures, which acts as a false barrier to its landing, so its kinetics means little for bulky precursors.", "network": "The steps were listed by rule: the loss of each ligand, the scissions of small fragments, chosen transfers of H and of ligands, and the ways to volatile products. A step outside that list may be faster. A metal complex or silane that any of our cycles doses is taken only in the pose in which it lands, even where a step makes it on the face. Some have a form that is lower by 0.2 to about 2 eV, so such a step can be far too slow. A larger ligand breaks down only by the one or two routes that a rough search with the learned potential PET-MAD found easiest, and takes H in one order. That choice matters: for one Ru precursor, adding other cycles' carbon fragments cut the growth 7 to 600 times, and the precursor's own deposition thousands of times. The co-reactant by itself runs on all this cycle's steps, which depend on the precursor's ligands, so its own deposit, and whether growth counts as self-limited, can differ greatly between cycles on one face.", "rates": "Harmonic transition-state theory, on the adsorbates' own modes less a saddle's lowest, with those under 50 cm⁻¹ raised to that, and ideal gases with their full entropy. There's no tunnelling, and equivalent paths count once. Diffusion and a molecule's landing in its adsorbed state are assumed to have no barrier. An atom joins or leaves a solid, with no barrier, as a bare adatom. On a flat face a lone one usually lies well above the solid, so the last ligand may leave more easily at a real step or island. A metal atom can also do so with one of the face's O, as at a kink, and in a further run with one halogen. Either can give etching, which may or may not be real. Where DFT's layers of a compound film's own elements, or of Al or Zn, gather into islands, atoms also pass straight between those and the solids, which can speed etching as well as growth, though a step's values are a lone adatom's. Other atoms first have to leave theirs.", "simulation": "Our own mean-field rate equations, with 15 sites a nm² and nothing fitted to measurements, ran from the clean face for up to 100 cycles. Residues can go on building up for thousands, so even a growth that isn't marked as still changing may later fall, or stop. By-products never return, one with a metal, Si or B but no C or H leaves no faster than its vapour pressure in that functional allows (where it isn't also a reactant, and the calculated solids and 100 Pa of O2 can make it up; RPBE's is often many powers of ten above the others', and can give false etching), and the face keeps its structure. In a cycle, residues stay on top and block the face, and a solid that their chemical potentials favour is only noted. The precursor was also run by itself, on the steps that all its cycles on this face share, and once more with its metal's carbides, nitrides, oxides and phosphides free to grow and one atomic layer of the film within reach. Any carbon of its own can also become graphite, with no barrier, in a third such run, and in no other. In those three its own O, and its N except on a nitride, are crowded as its other fragments are. No other solid has a surface of its own, so the model can miss the growth of an oxide that ends a real window. The cycles ended sooner only where they repeated exactly, or were very slow to integrate. Any others are marked as still changing if their deposit varied by over 5% plus 0.005 atoms a nm² in the last 30, unless they swing. A swing's mean can depend on the time steps. The metal and each calculated compound of the film's two elements can grow, with no barrier to nucleation or to mixing, though a bare metal atom reaches a compound only through its pure solid, and one atomic layer of the earlier film can react in each cycle, or in the whole of a reactant's run by itself. Many windows rest on that depth. Bare foreign adatoms that are under 1e-20 a site name no solid, unless the face also holds islands of them, or bare carbon chains.", "crowding": "A fragment's binding weakens as in DFT's layers of it, or of one with the same two or more atoms other than H, and steeply beyond the densest, which a small cell can make too sharp for a large ligand. Any other, and NH3, is raised by the layer's spreading pressure times its van der Waals footprint, and if it's volatile by at most its binding. Any attraction in DFT's layers is left out, unless single atoms gather into islands. A gas with a calculated vapour pressure counts as volatile above 1e-4 Pa, a sharp switch that can itself start or stop the growth. Only this cycle's own layers lend their curves, so another cycle on this face may crowd the same fragment differently. A molecule that may lie on top of the layer takes almost no room, so one that evaporates slowly can pile up past a layer. A metal complex's saddle is raised as its reactants are, and any other by the mean of its two sides. There are no hydrogen bonds between unlike species, so NH3 and H2O are hindered too much. In 5678 of our rev-vdW-DF2 calculations of a fragment or a saddle in a layer of another, made after this rule was chosen, the mean rise was 0.52 eV, and 0.80 eV by this rule, whose mean error was 0.50 eV (77% of the rises' mean size). 40% of those layers were of O, CO, Cl or F, and 75% on pure metals. A full layer can jam, since a step's products need their whole size in it, which can give a false lack of growth. Growth can be very sensitive to those sizes: making one residue 7% smaller cut one cycle's a hundredfold, and giving fragments that differ only in H their own sizes, in place of one, moved some onsets by over 200 K, in several functionals alike. The model also assumes that H crowds only H, that bare metal atoms crowd only each other, that a co-reactant's own O, N, halogen, Si, B, Al or Zn species crowd only each other (but for O beside a halide or oxide precursor), and that all the rest crowd each other. In DFT's layers those groups do crowd each other. The assumption stands in for a real layer's defects and for reactions on top of it, so the groups' amounts can add up to more than a real face holds. One further run has a single group. Where a layer was calculated in two cells, and its lone fragment binds more strongly in the wider one than in the narrower, that gain is left out, as is any smaller repulsion."}, "checks_against_measurements": ["This model missed our pass mark against published processes (70% of each outcome right, and temperatures within 50 K, better than guessing their median and 75% in order). So did an earlier version, whose cases guided its changes. It ran at its own doses, on flat faces, and is fitted to no case, but wasn't built blind to any. Growth counted, self-limited or not, at any temperature that the paper tried, unless one foreign solid stayed favoured. The figures are rev-vdW-DF2's. Its new cases are too few for a pass. Of 6 processes that grew the metal, it grew it in 3, but all of those are just old cases with one more dose. In 6 that grew an oxide or a nitride, it grew no metal, but nothing else either. For 7 precursors, its temperatures of decomposition were a mean 219 K from the published ones (42% of the absolute temperature; +162 K with its sign), or 120 K (23%; +40 K) if their carbon can become graphite, against 85 K for guessing their median. Many of the published ones are only upper bounds, and one is disputed. On the old cases, which are no test of the changes, it grew the metal in 19 of the 24 that did (RPBE in 4, and rev-vdW-DF2 in 2 if every adsorbate crowds every other), and wrongly in 3 of the 11 that didn't. It was off by 78 K (16%; +58 K) in 18 lowest reported temperatures of growth, against 47 K for guessing, and by 267 K (50%; +255 K) in 8 of decomposition, or 126 K (24%; +37 K) with graphite, against 86 K. Temperatures outside 50 to 650 °C count as those ends, and without graphite 9 of the 15 precursors didn't decompose below 650 °C. Most of the processes that grew the metal burn the ligands of Ru, Rh or Ir, and none confirms the model's growth from a chloride, or of a silicide or an aluminide.", "The model also missed our pass mark on published processes for Co, Cu, Ni, Pt, W and four nitrides, with no silicide or aluminide among them. They were listed beforehand, but the model was then changed after runs on closely related cycles, and a few weren't calculated. In rev-vdW-DF2 it grew the metal in 13 of 15 that did (7 if every adsorbate crowds every other, and 4 in RPBE), though two of those were only a Cu precursor's own decomposition. The count stayed at 13 until more of nitrogen's steps were added, which made it 14, but that came after these results had been seen, so the gain is no test. It grew the metal in just 2 of 12 more that had been set aside as poorer tests. It grew a conducting nitride in 2 of 10 that did, and only from 450 °C. Of 28 that gave an oxide, another nitride or nothing, it wrongly grew the conductor in 11 (4 with that crowding), and nothing in 14. With O₂ or O₃ as the only co-reactant, all 12 processes of Co, Cu, Ni and W really gave oxides, but it gave the metal in 7. It was off by a mean 122 K (23% of the absolute temperature; +89 K with its sign) in 11 lowest reported temperatures of growth, most of all on the nitrides, against 79 K for guessing their median. In 11 temperatures of decomposition, many only bounds and none on Cu or Ni, it was off by 264 K (51%; +264 K), or 135 K (26%; +84 K) with graphite, against 66 K. Those figures count as 650 °C the 2 that didn't grow below that, and the 7 that didn't decompose (1 with graphite).", "Against the tabulated enthalpies of 26 whole reactions of 12 precursors (halides, carbonyls and RuO₄), for each molecule of precursor, the mean absolute error was 1.57 eV (47% of the mean size) in rev-vdW-DF2, 1.59 (47%) in r²SCAN+rVV10, 1.94 (57%) in optB88-vdW and 1.76 (52%) in RPBE. Every one was too far uphill in every method, so the methods' spread doesn't show this error. VASP repeated three of them in all but RPBE, and was a further 0.05 to 0.36 eV uphill (2% to 13% of the error). In rev-vdW-DF2, 93 differences between them of over 0.3 eV (5.1 on average) were 15% off, and 95% had the right sign. So rev-vdW-DF2 missed our pass mark (0.5 eV and 15%). For 3 that burn two precursors' ligands, the mean absolute error was 5.53 eV (8.9% of the mean size) in rev-vdW-DF2, 4.46 (7.1%) in r²SCAN+rVV10, 5.67 (9.1%) in optB88-vdW and 4.88 (7.8%) in RPBE. So rev-vdW-DF2 missed our pass mark (the same).", "Against 15 barriers of small molecules on Ru, Rh, Ir and NiAl, derived from measurements (three are those of functionals that match molecular beams, one of them RPBE), the mean absolute error was 0.41 eV (46% of the mean size) in rev-vdW-DF2, 0.50 (55%) in r²SCAN+rVV10, 0.35 (39%) in optB88-vdW and 0.16 (18%) in RPBE. On average rev-vdW-DF2 put the 7 from the gas 0.56 eV (77%) too low, the 5 splittings on the surface 0.29 eV (31%) too low and the 3 recombinations 0.28 eV (22%) too high. In rev-vdW-DF2, 29 differences between them of over 0.2 eV (0.87 on average) were 58% off, and 86% had the right sign. So rev-vdW-DF2 missed our pass mark (0.2 eV and 25%, with differences under 50% off and 85% right in sign). RPBE met it. Trends between faces are barely tested. No measured case had a halogen, a precursor or a large ligand, or was on Mo or a silicide.", "Against 9 binding energies of H, O and small molecules on Ru, Rh and Ir, derived from measurements, the mean absolute error was 0.33 eV (29% of the mean size) in rev-vdW-DF2, 0.49 (43%) in r²SCAN+rVV10, 0.33 (29%) in optB88-vdW and 0.29 (25%) in RPBE. In rev-vdW-DF2, all of them were too strong. RPBE's error is mostly that of NH₃ and two alkanes, which it binds too weakly or not at all. In rev-vdW-DF2, 7 differences between them of over 0.2 eV (0.61 on average) were 25% off, and 100% had the right sign. So rev-vdW-DF2 missed our pass mark (0.2 eV and 25%, with differences under 50% off and 85% right in sign). Trends between faces are barely tested. No measured case had a halogen, a precursor or a large ligand, or was on Mo or a compound."], "this_network": {"fragments": 83, "steps": {"with a saddle": 122, "with no saddle on their lowest proposed path": 4, "with an estimated top": 5, "left out for want of a value": 2}, "layers": 20, "left_out": ["Ni(dmap)* + H* → Ni* + Hdmap*", "Ni(dmap)2* + H* → Ni(dmap)* + Hdmap*"]}, "how_steps_are_given": "Each functional's list is the reaction energy and the barrier (electronic, in eV), and log10 of the rate constant per second at 200, 300 and 400 °C. All are for the bare face, and count from reactants that lie apart, so crowding changes them. A rate is the constant times each reactant's coverage, and a landing's is for one site at its dose's pressure. The bonds and the prefactor are rev-vdW-DF2's, and the prefactor goes with the electronic barrier at 300 °C. The lists of fastest steps rank only scissions, chosen transfers and desorption, and not additions or most other reverse steps, which may be faster.", "cycle": {"simulation": "rev-vdW-DF2's at 50 °C", "outcome": "unlimited growth, off the film's composition, with solid Al2O3 favoured; a dose converts or removes nearly all of the main solid within reach, so the amounts may depend on that assumed depth; the co-reactant by itself, from the clean face, goes on depositing its own metal", "its last cycle's balance for each Ni atom, to two figures, without traces but with side reactions, which an endless supply of gas can make huge": "Ni(dmap)2(g) + 0.73 [AlH(CH3)2]2(g) + 6.7 AlH(CH3)2(g) → 0.39 Ni2Al3(s) + 0.22 NiAl3(s) + 0.16 Al(dmap)(CH3)2(g) + 0.84 AlH2(dmap)(g) + 5.3 Al(CH3)3(g) + CH3N(CH3)CH2C(CH3)O(g) + 3.7 H2(g)", "doubt": "For its gases to leave at 50 °C, the model's crowding has to weaken their binding: CH3N(CH3)CH2C(CH3)O's by at least 1.9 eV and AlH2(dmap)'s by at least 1.9 eV. On a real face they may stay, or react in another way.", "route": "One closed route along that cycle's net flows, for one unit of Ni2Al3. Others run beside it, so its net reaction needn't be the balance.", "net": {"reaction": "2 Ni(dmap)2(g) + 9/2 [AlH(CH3)2]2(g) → Ni2Al3(s) + 6 Al(CH3)3(g) + 4 CH3N(CH3)CH2C(CH3)O(g) + 13/2 H2(g)", "electronic energy, and free energy at 200, 300 and 400 °C with each gas at 1 bar, in eV": {"rev-vdW-DF2": [1.83, -6.92, -8.53, -10.14], "r²SCAN+rVV10": [2.95, -5.8, -7.4, -9.01], "optB88-vdW": [2.53, -6.22, -7.83, -9.44], "RPBE": [-0.24, -8.98, -10.59, -12.2]}, "agreement": "The functionals agree on the sign at 300 °C, where they differ by up to 3.19 eV, or 37% of its mean size.", "by_other_methods": {"about": "Enthalpy at 298 K, partly from measurement. The gases and the solid's free atoms are in each method, in Gaussians, with rev-vdW-DF2's vibrations. The atoms condense by their elements' measured enthalpies of sublimation (CRC Handbook, 2000), and a compound forms from its elements in rev-vdW-DF2. It has no spin–orbit coupling, whose lowering of a heavy atom would put deposition further downhill. No rate or simulation uses it. Against the tabulated enthalpies of 12 reductions of gaseous halides and oxides by H₂, the mean absolute error was 0.46 eV (20% of the mean size) in ωB97M-V, 0.55 (23%) in ωB97M(2) and 0.35 (15%) in CCSD(T). So ωB97M-V missed our pass mark (0.5 eV and 15%). On the 26 reactions by which the slabs' methods were checked, the mean absolute error was 0.72 eV (21% of the mean size) in ωB97M-V, 0.85 (25%) in ωB97M(2) and 0.32 (9.4%) in CCSD(T). On the 3 that burn ligands, the mean absolute error was 1.68 eV (2.7% of the mean size) in ωB97M-V, 1.68 (2.7%) in ωB97M(2) and 0.32 (2.1%) in CCSD(T) (on the 1 that gave a value). No scored case had Rh or Ir. The double hybrid ωB97M(2) can break down on Ni and Co complexes: it gives 4.0 eV for Ni(CO)4 → Ni + 4 CO, over twice CCSD(T)'s 1.9. No scored case had Co.", "enthalpy_at_25_°C_eV": {"CCSD(T)": 2.63, "ωB97M-V": 1.06, "ωB97M(2)": 3.07}}}, "doses": [{"dose": "Ni(dmap)2", "sum": "2 Ni(dmap)2(g) + 2 Al* → 2 NiAl(s) + 4 CH3N(CH3)CH2C(CH3)O(g) + 4 H*", "steps": [{"step": "Ni(dmap)2(g) → Ni(dmap)2*", "times": "2", "rev-vdW-DF2": [-5.77, 0.0, 3.7, 3.7, 3.6], "r²SCAN+rVV10": [-5.92, 0.0, 3.7, 3.7, 3.6], "optB88-vdW": [-5.98, 0.0, 3.7, 3.7, 3.6], "RPBE": [-3.58, 0.0, 3.7, 3.7, 3.6]}, {"step": "Ni(dmap)2* → Ni(dmap)* + dmap*", "times": "2", "rev-vdW-DF2": [-0.78, 0.18, 11.1, 11.4, 11.6], "r²SCAN+rVV10": [-0.75, 0.26, 10.2, 10.7, 11.0], "optB88-vdW": [-0.75, 0.17, 11.1, 11.4, 11.6], "RPBE": [-0.98, 0.11, 11.8, 12.0, 12.1], "bonds_at_the_saddle": "Ni–O 3.02 Å", "log10_prefactor": 12.9}, {"step": "Ni(dmap)* → Ni* + dmap*", "times": "2", "rev-vdW-DF2": [0.17, 0.67, 6.5, 7.6, 8.5], "r²SCAN+rVV10": [0.3, 0.75, 5.6, 7.0, 7.9], "optB88-vdW": [0.14, 0.62, 6.9, 8.1, 8.8], "RPBE": [0.19, 0.61, 7.0, 8.1, 8.9], "bonds_at_the_saddle": "Ni–N 2.76 Å", "log10_prefactor": 13.5}, {"step": "dmap* → CH3N(CH3)CH2C(CH3)O* + H*", "times": "4", "rev-vdW-DF2": [-0.3, 0.93, 5.2, 6.6, 7.6], "r²SCAN+rVV10": [-0.31, 1.0, 4.4, 6.0, 7.1], "optB88-vdW": [-0.35, 0.93, 5.1, 6.5, 7.5], "RPBE": [-0.16, 0.95, 5.0, 6.4, 7.4], "bonds_at_the_saddle": "C–H 2.03 Å", "log10_prefactor": 14.7}, {"step": "CH3N(CH3)CH2C(CH3)O* → CH3N(CH3)CH2C(CH3)O(g)", "times": "4", "rev-vdW-DF2": [3.38, 3.38, -14.8, -8.6, -4.4], "r²SCAN+rVV10": [3.63, 3.63, -17.5, -10.9, -6.3], "optB88-vdW": [3.51, 3.51, -16.2, -9.8, -5.4], "RPBE": [1.82, 1.82, 1.8, 5.0, 7.3], "log10_prefactor": 21.1}, {"step": "Ni* → Ni(s)", "times": "2", "reaction_energy_eV": {"rev-vdW-DF2": 0.21, "r²SCAN+rVV10": -0.05, "optB88-vdW": 0.28, "RPBE": 0.38}}, {"step": "1/3 Ni(s) + Al* → 1/3 NiAl3(s)", "times": "6", "reaction_energy_eV": {"rev-vdW-DF2": -0.03, "r²SCAN+rVV10": -0.04, "optB88-vdW": 0.03, "RPBE": -0.04}}, {"step": "2/3 NiAl3(s) → 1/3 Ni2Al3(s) + Al*", "times": "3", "reaction_energy_eV": {"rev-vdW-DF2": -0.45, "r²SCAN+rVV10": -0.46, "optB88-vdW": -0.53, "RPBE": -0.43}}, {"step": "Ni2Al3(s) → 2 NiAl(s) + Al*", "reaction_energy_eV": {"rev-vdW-DF2": -0.03, "r²SCAN+rVV10": -0.02, "optB88-vdW": 0.0, "RPBE": -0.05}}]}, {"dose": "AlH(CH3)2", "sum": "2 NiAl(s) + 9/2 [AlH(CH3)2]2(g) + 4 H* → Ni2Al3(s) + 6 Al(CH3)3(g) + 2 Al* + 13/2 H2(g)", "steps": [{"step": "[AlH(CH3)2]2(g) → 2 AlH(CH3)2*", "times": "9/2", "rev-vdW-DF2": [-2.8, 0.0, 4.8, 4.4, 2.9], "r²SCAN+rVV10": [-3.14, 0.0, 4.9, 4.8, 4.2], "optB88-vdW": [-2.72, 0.0, 4.8, 4.5, 3.1], "RPBE": [-1.59, 0.0, 4.7, 3.1, 1.5]}, {"step": "AlH(CH3)2* → Al(CH3)2* + H*", "times": "6", "rev-vdW-DF2": [-0.11, 0.43, 9.4, 10.1, 10.6], "r²SCAN+rVV10": [-0.07, 0.52, 8.3, 9.2, 9.9], "optB88-vdW": [-0.13, 0.42, 9.4, 10.1, 10.6], "RPBE": [-0.17, 0.42, 9.4, 10.1, 10.6], "bonds_at_the_saddle": "Al–H 3.35 Å", "log10_prefactor": 13.8}, {"step": "AlH(CH3)2* → AlH(CH3)* + CH3*", "times": "3", "rev-vdW-DF2": [-0.66, 0.0, 12.6, 12.6, 12.6], "r²SCAN+rVV10": [-0.63, 0.02, 12.4, 12.4, 12.4], "optB88-vdW": [-0.71, 0.0, 12.7, 12.7, 12.7], "RPBE": [-0.81, 0.0, 12.7, 12.7, 12.6], "bonds_at_the_saddle": "Al–C 2.36 Å", "log10_prefactor": 12.6}, {"step": "Al(CH3)2* + CH3* → Al(CH3)3*, with no saddle by assumption", "times": "6", "note": "Many starts of Al(CH3)3* fell apart as they relaxed on the learned potential PET-MAD, so the simulation lets it split and rejoin with no saddle, beside any path that has one. DFT didn't test that.", "reaction_energy_eV": {"rev-vdW-DF2": 0.74, "r²SCAN+rVV10": 0.69, "optB88-vdW": 0.77, "RPBE": 0.96}}, {"step": "Al(CH3)3* → Al(CH3)3(g)", "times": "6", "rev-vdW-DF2": [1.49, 1.49, 3.5, 6.1, 7.9], "r²SCAN+rVV10": [1.74, 1.74, 0.9, 3.9, 6.0], "optB88-vdW": [1.47, 1.47, 3.7, 6.2, 8.0], "RPBE": [0.5, 0.5, 13.0, 13.1, 13.1], "log10_prefactor": 19.2}, {"step": "AlH(CH3)* + H* → AlH2(CH3)*", "times": "3", "rev-vdW-DF2": [0.14, 0.52, 7.7, 8.6, 9.3], "r²SCAN+rVV10": [0.11, 0.58, 7.0, 8.1, 8.8], "optB88-vdW": [0.16, 0.54, 7.5, 8.4, 9.1], "RPBE": [0.2, 0.56, 7.2, 8.2, 8.9], "bonds_at_the_saddle": "Al–H 3.11 Å", "log10_prefactor": 13.2}, {"step": "AlH2(CH3)* → AlH2* + CH3*", "times": "3", "note": "Its lowest proposed path had no saddle. Any further barrier is the height of a pose on that path over the lowest one.", "rev-vdW-DF2": [-0.07, 0.62, 6.1, 7.3, 8.2], "r²SCAN+rVV10": [-0.02, 0.65, 5.8, 7.0, 7.9], "optB88-vdW": [-0.1, 0.64, 5.9, 7.2, 8.0], "RPBE": [-0.03, 0.77, 4.5, 6.0, 7.0], "log10_prefactor": 12.8}, {"step": "AlH2* → AlH* + H*", "times": "3", "rev-vdW-DF2": [-0.29, 0.29, 9.9, 10.4, 10.7], "r²SCAN+rVV10": [-0.25, 0.37, 9.1, 9.7, 10.2], "optB88-vdW": [-0.33, 0.31, 9.7, 10.2, 10.6], "RPBE": [-0.35, 0.41, 8.6, 9.3, 9.8], "bonds_at_the_saddle": "Al–H 2.90 Å", "log10_prefactor": 13.0}, {"step": "AlH* → Al* + H*", "times": "3", "rev-vdW-DF2": [-0.28, 0.42, 8.7, 9.4, 10.0], "r²SCAN+rVV10": [-0.34, 0.47, 8.2, 9.1, 9.7], "optB88-vdW": [-0.27, 0.46, 8.3, 9.1, 9.7], "RPBE": [-0.15, 0.58, 7.0, 8.1, 8.8], "bonds_at_the_saddle": "Al–H 2.79 Å", "log10_prefactor": 13.2}, {"step": "2 NiAl(s) + Al* → Ni2Al3(s)", "reaction_energy_eV": {"rev-vdW-DF2": 0.03, "r²SCAN+rVV10": 0.02, "optB88-vdW": 0.0, "RPBE": 0.05}}, {"step": "2 H* → H2*", "times": "13/2", "rev-vdW-DF2": [1.0, 1.2, 0.7, 2.9, 4.5], "r²SCAN+rVV10": [1.13, 1.35, -0.9, 1.6, 3.4], "optB88-vdW": [1.07, 1.28, -0.2, 2.2, 3.9], "RPBE": [0.84, 1.16, 1.1, 3.3, 4.8], "bonds_at_the_saddle": "H–H 0.83 Å", "log10_prefactor": 13.5}, {"step": "H2* → H2(g)", "times": "13/2", "rev-vdW-DF2": [0.04, 0.04, 11.3, 11.2, 11.1], "r²SCAN+rVV10": [0.03, 0.03, 11.4, 11.3, 11.2], "optB88-vdW": [0.05, 0.05, 11.2, 11.1, 11.0], "RPBE": [0.0, 0.0, 11.7, 11.5, 11.4], "log10_prefactor": 11.5}]}]}, "competing_reactions": {"fastest_steps_of_each_reactant_and_ligand": {"Ni(dmap)2*": [{"step": "Ni(dmap)2* → Ni(dmap)* + dmap*", "values": "as above"}, {"step": "Ni(dmap)2* → Ni(CH3N(CH3)CH2C(CH3)O)(dmap)* + H*", "rev-vdW-DF2": [0.04, 1.18, 2.6, 4.5, 5.8], "r²SCAN+rVV10": [0.02, 0.89, 5.7, 7.0, 8.0], "optB88-vdW": [-0.01, 1.17, 2.7, 4.6, 5.9], "RPBE": [0.24, 1.29, 1.5, 3.5, 5.0], "bonds_at_the_saddle": "C–H 1.96 Å", "log10_prefactor": 14.9}, {"step": "Ni(dmap)2* → Ni(dmap)2(g)", "rev-vdW-DF2": [5.77, 5.77, -42.0, -31.5, -24.1], "r²SCAN+rVV10": [5.92, 5.92, -43.6, -32.8, -25.2], "optB88-vdW": [5.98, 5.98, -44.3, -33.4, -25.7], "RPBE": [3.58, 3.58, -18.7, -12.2, -7.6], "log10_prefactor": 19.3}], "AlH(CH3)2*": [{"step": "AlH(CH3)2* → AlH(CH3)* + CH3*", "values": "as above"}, {"step": "AlH(CH3)2* → Al(CH3)2* + H*", "values": "as above"}, {"step": "AlH(CH3)2* → AlH(CH3)2(g)", "rev-vdW-DF2": [2.17, 2.17, -4.7, -0.8, 1.9], "r²SCAN+rVV10": [2.44, 2.44, -7.5, -3.2, -0.1], "optB88-vdW": [2.15, 2.15, -4.4, -0.6, 2.1], "RPBE": [1.47, 1.47, 2.8, 5.3, 7.1], "log10_prefactor": 18.3}], "dmap*": [{"step": "dmap* → CH3N(CH3)CH2C(CH3)O* + H*", "values": "as above"}], "CH3*": [{"step": "CH3* → CH2* + H*", "rev-vdW-DF2": [-0.2, 1.3, -0.3, 1.8, 3.4], "r²SCAN+rVV10": [-0.18, 1.35, -0.9, 1.4, 2.9], "optB88-vdW": [-0.26, 1.34, -0.7, 1.5, 3.0], "RPBE": [-0.08, 1.41, -1.5, 0.8, 2.5], "bonds_at_the_saddle": "C–H 1.59 Å", "log10_prefactor": 13.2}, {"step": "CH3* → CH3(g)", "rev-vdW-DF2": [2.71, 2.71, -12.1, -7.3, -4.0], "r²SCAN+rVV10": [2.61, 2.61, -11.1, -6.5, -3.3], "optB88-vdW": [2.72, 2.72, -12.2, -7.4, -4.1], "RPBE": [2.31, 2.31, -7.9, -3.9, -1.0], "log10_prefactor": 16.5}]}, "the_precursor_alone": {"about": "One dose and purge of the precursor on the clean face at 400 °C, in rev-vdW-DF2's simulation.", "gases_given_off_less_taken_up_per_nm2": {"CH3N(CH3)CH2C(CH3)O(g)": 250000, "H2(g)": 120000, "Ni(dmap)2(g)": -120000, "CH3CCH(g)": 11, "CH3NCH2(g)": 10, "HCN(g)": 0.85, "Hdmap(g)": 0.76}, "left_on_each_nm2": {"Ni*": 12, "O*": 11, "Al(dmap)*": 1.2, "C*": 0.2}, "one_of_its_routes": "Ni(dmap)2(g) → Ni(s) + 2 CH3N(CH3)CH2C(CH3)O(g) + H2(g)", "steps": [{"step": "Ni(dmap)2(g) → Ni(dmap)2*", "values": "as above"}, {"step": "Ni(dmap)2* → Ni(dmap)* + dmap*", "values": "as above"}, {"step": "Ni(dmap)* → Ni* + dmap*", "values": "as above"}, {"step": "dmap* → CH3N(CH3)CH2C(CH3)O* + H*", "times": "2", "values": "as above"}, {"step": "CH3N(CH3)CH2C(CH3)O* → CH3N(CH3)CH2C(CH3)O(g)", "times": "2", "values": "as above"}, {"step": "2 H* → H2*", "values": "as above"}, {"step": "H2* → H2(g)", "values": "as above"}, {"step": "Ni* → Ni(s)", "values": "as above"}]}, "by_thermodynamics": {"about": "Each reactant's most favourable overall reaction by itself or with the film, whatever its rate, among the calculated solids and this network's gases, by rev-vdW-DF2's free energy at 300 °C.", "Ni(dmap)2": {"reaction": "59/6 NiAl(s) + Ni(dmap)2(g) → 13/6 Ni5Al3(s) + 2/3 Al2O3(s) + 2 AlN(s) + 4 C(s) + 6 CH4(g)", "electronic energy, and free energy at 200, 300 and 400 °C with each gas at 1 bar, in eV": {"rev-vdW-DF2": [-13.18, -16.65, -17.25, -17.84], "r²SCAN+rVV10": [-13.57, -17.03, -17.64, -18.23], "optB88-vdW": [-14.14, -17.61, -18.21, -18.8], "RPBE": [-12.12, -15.58, -16.19, -16.78]}, "agreement": "The functionals agree on the sign at 300 °C, where they differ by up to 2.02 eV, or 12% of its mean size."}, "AlH(CH3)2": {"reaction": "2 NiAl(s) + AlH(CH3)2(g) → Ni2Al3(s) + 1/4 C(s) + 7/4 CH4(g)", "electronic energy, and free energy at 200, 300 and 400 °C with each gas at 1 bar, in eV": {"rev-vdW-DF2": [-2.04, -1.97, -1.98, -1.99], "r²SCAN+rVV10": [-2.14, -2.07, -2.08, -2.09], "optB88-vdW": [-1.98, -1.91, -1.92, -1.93], "RPBE": [-1.93, -1.87, -1.88, -1.88]}, "agreement": "The functionals agree on the sign at 300 °C, where they differ by up to 0.20 eV, or 10% of its mean size."}}, "decomposition_in_the_gas": {"method": "Single points in Gaussian bases in our DFT code, on PBE0-D3(BJ) structures, for the single steps that a search with the learned potential OrbMol-v2 found likeliest. Saddles have transition-state theory's rates, and bonds that break without one a ceiling, from rejoining at every collision. The rates are for 10 Pa of the vapour in 100 Pa of N2, and are forward ones alone, so less is lost where the products rejoin. Surfaces, chains and routes of several steps aren't counted, and can be far faster. Against 5 measured rates of silanes' and aluminium alkyls' eliminations at high pressure, the rates were off by a mean factor of 18.1 in ωB97M-V, 19.8 in PBE0-D3(BJ) and 86.0 in r²SCAN-D4. As free-energy barriers, in ωB97M-V, 8 differences between them of over 0.2 eV (0.68 on average) were 29% off, and 100% had the right sign. So ωB97M-V missed our pass mark (tenfold, with differences under 50% off and 85% right in sign). No transition metal's rate was checked, nor the slowing at low pressure. These rates aren't in the simulation.", "Ni(dmap)2": {"fastest_at_400_°C": "Ni(dmap)2 → NiH(dmap) + CH3N(CH3)CH2C(CH3)O", "doubts": ["Some of these results are doubtful; see the notes after them."], "log10 of the calculated channels' forward rate per second at 200, 300 and 400 °C": {"ωB97M-V": [-4.7, -1.4, 0.9], "PBE0-D3(BJ)": [-3.3, -0.3, 1.9], "r²SCAN-D4": [-3.3, 0.2, 2.5], "ωB97M(2)": [-8.7, -3.2, 0.1], "CCSD(T)": [-6.8, -1.6, 0.8]}, "notes_on_the_results": {"doubts": ["The total lacks Ni(dmap)2 → Ni(dmap)(CH3) + CH3N(CH3)CH2CHO, which has no rate but may be faster.", "The fastest channel, Ni(dmap)2 → NiH(dmap) + CH3N(CH3)CH2C(CH3)O, needs a change of spin, so its real rate may be lower by many powers of ten.", "ωB97M-V's energy of Ni(dmap)2 → NiH(dmap) + CH3N(CH3)CH2C(CH3)O is 44 kJ/mol below CCSD(T)'s 293 (both electronic), so the main value is unsure.", "The energy of Ni(dmap)2 → NiH(dmap) + CH3N(CH3)CH2C(CH3)O by ωB97M(2) lies 49 kJ/mol outside the other functionals' 243 to 262 (all electronic). Either side may be wrong."]}}, "AlH(CH3)2": {"fastest_at_400_°C": "AlH(CH3)2 → AlH(CH3) + CH3", "log10 of a ceiling on the calculated channels' forward rate per second at 200, 300 and 400 °C": {"ωB97M-V": [-20.9, -14.0, -9.5], "PBE0-D3(BJ)": [-19.9, -12.5, -7.8], "r²SCAN-D4": [-18.8, -11.5, -6.9], "ωB97M(2)": [-21.1, -13.9, -9.3], "CCSD(T)": [-20.2, -13.2, -8.7]}, "notes_on_the_results": {"doubts": ["The splitting of Al2H2(CH3)4 or Al3H3(CH3)6 isn't counted as decomposition. In ωB97M-V, under 0.1% of the formula units in 10 Pa are single AlH(CH3)2 at 100 °C, and 99.9% at 400 °C. The total lacks their reactions with each other, and the oligomers' own channels."]}}}}, "simulated_growth": {"about": "Simulated every 25 °C. Growth is the metal's atoms a nm² in the last cycle, and counts from 0.15. It's unlimited, as in chemical vapour deposition, if it's over 30 or if a dose of the precursor by itself still deposits over a quarter as much after 200 to 1,900 s of it, on the shared steps, which lack any traps or routes that this cycle's add. That deposit may then still be changing, by tenfold or more. What one reactant deposits otherwise is named at about that share, and etching is a net loss of the metal. Such rates assume an endless supply of gas. Self-limited growth needn't be saturated, since the cycle may clear the residues that stop a reactant by itself. A window is where growth is self-limited, the metal's share of the deposit is within 9 at.% of the film's, the precursor doesn't go on depositing with its residues, and no foreign solid is named. One is named only if it's favoured at the end of every dose (in unlimited growth, of the precursor's), among the elements and the incomplete set of compounds, nearly all binary, that were calculated. The face also has to hold over one atom a nm² of each of its foreign elements, even if only in whole ligands, so a solid may be favoured within a window too. Of several, the one that gains most for each of its atoms is named, though another may be more stable. Where the cycles swing, and no solid passes that test in all of them, one that passes it in over half of them is named. All four functionals put every checked deposition from a halide, a carbonyl or RuO4 too far uphill, by about half of its enthalpy's mean size, so a lack of growth, or etching, may be false even where they agree.", "doubt": "Any metal from the precursor by itself grows at this compound face's rates, though it would soon cover the face, so such growth may be false. As the precursor lands, a ligand already lets go of much of its hold on the metal, so its binding includes that, and its first barriers aren't those of the whole molecule. Whether a search finds such a form is partly chance, and can make similar precursors' binding differ by over 2 eV. The precursor's carbon has no sink in the model's main runs, so any that stays shuts the face, and limits the growth by assumption. A lack of deposition by the precursor alone, or a window's upper end, is therefore no sign that it's stable. In the other limit, if its carbon can also become graphite with no barrier, which may be too easy, the precursor alone first goes on depositing at 50 °C in rev-vdW-DF2. Only bare C atoms and chains become graphite, so any other fragments can jam the face, and delay that by over 100 K. At 100 °C in r²SCAN+rVV10 the cycles don't settle, but swing, and their mean is given. Such swings need the model's uniform layer, and may not be real. In rev-vdW-DF2 at 50 and 225 to 250 °C a dose converts or removes nearly all of the main solid in the one layer within reach, so with a deeper reach it might go on. Near or below the simulated amounts of O*, DFT's layers rebuild the face or react, so their saturation is unsure, and a real face may go on reacting.", "rev-vdW-DF2": {"outcomes": {"50 °C": "unlimited growth, off the film's composition, with solid Al2O3 favoured; a dose converts or removes nearly all of the main solid within reach, so the amounts may depend on that assumed depth; the co-reactant by itself, from the clean face, goes on depositing its own metal", "75 °C": "unlimited growth, off the film's composition, with solid Al2O3 favoured; the co-reactant by itself, from the clean face, goes on depositing its own metal", "100 to 200 °C": "unlimited growth, off the film's composition, with solid C favoured; the co-reactant by itself, from the clean face, goes on depositing its own metal", "225 to 250 °C": "unlimited growth, off the film's composition, with solid C favoured; a dose converts or removes nearly all of the main solid within reach, so the amounts may depend on that assumed depth; the co-reactant by itself, from the clean face, goes on depositing its own metal", "275 to 425 °C": "unlimited growth, off the film's composition, with solid C favoured; the co-reactant by itself, from the clean face, goes on depositing its own metal", "450 to 550 °C": "unlimited growth, off the film's composition, with solid C favoured; a dose converts or removes nearly all of the main solid within reach, so the amounts may depend on that assumed depth; the co-reactant by itself, from the clean face, goes on depositing its own metal", "575 to 650 °C": "unlimited growth, off the film's composition; a dose converts or removes nearly all of the main solid within reach, so the amounts may depend on that assumed depth; the co-reactant by itself, from the clean face, goes on depositing its own metal"}, "°C": [100, 150, 200, 250, 300, 350, 400], "Ni in a cycle": [220, 230, 1900, 17000, 30000, 12, 1800], "Al in a cycle": [980, 8400, 57000, 260000, 520000, 840000, 1000000], "Ni from the precursor alone, with no sink for its carbon": [210, 240, 2000, 12000, 70000, 100000, 18000], "Ni from the precursor alone, if its residues can form solids, and its carbon graphite, with no barrier": [210, 240, 2000, 12000, 70000, 100000, 18000], "atoms from AlH(CH3)2 alone, in one dose after a long exposure of the clean face": [680, 8000, 54000, 220000, 560000, 840000, 1000000], "still_changing_in_the_last_cycle": "125 and 250 to 400 °C", "where_the_layer_swings_from_cycle_to_cycle_so_that_the_last_ones'_mean_is_given": "425 to 450 °C", "C left in broken ligands by its first dose": [0.1, 6.2, 9.6, 8.3, 7.2, 3.3, 0.29]}, "r²SCAN+rVV10": {"outcomes": {"50 °C": "self-limited growth, off the film's composition, with solid Al2O3 favoured", "75 °C": "unlimited growth, off the film's composition, with solid Al2O3 favoured", "100 °C": "unlimited growth, off the film's composition, with solid Al2O3 favoured; the co-reactant by itself, from the clean face, goes on depositing its own metal", "125 °C": "unlimited growth, with solid C favoured; the co-reactant by itself, from the clean face, goes on depositing its own metal", "150 to 250 °C": "unlimited growth, off the film's composition, with solid C favoured; a dose converts or removes nearly all of the main solid within reach, so the amounts may depend on that assumed depth; the co-reactant by itself, from the clean face, goes on depositing its own metal", "275 to 300 °C": "unlimited growth, off the film's composition, with solid C favoured; the co-reactant by itself, from the clean face, goes on depositing its own metal", "325 °C": "unlimited growth, off the film's composition, with solid C favoured; a dose converts or removes nearly all of the main solid within reach, so the amounts may depend on that assumed depth; the co-reactant by itself, from the clean face, goes on depositing its own metal", "350 °C": "unlimited growth, off the film's composition, with solid Al2O3 favoured; a dose converts or removes nearly all of the main solid within reach, so the amounts may depend on that assumed depth; the co-reactant by itself, from the clean face, goes on depositing its own metal", "375 to 475 °C": "unlimited growth, off the film's composition, with solid C favoured; the co-reactant by itself, from the clean face, goes on depositing its own metal", "500 to 650 °C": "unlimited growth, off the film's composition, with solid Al2O3 favoured; a dose converts or removes nearly all of the main solid within reach, so the amounts may depend on that assumed depth; the co-reactant by itself, from the clean face, goes on depositing its own metal"}, "°C": [100, 150, 200, 250, 300, 350, 400], "Ni in a cycle": [8.9, 57, 380, 6000, 38000, 88000, 14], "Al in a cycle": [5.2, 150, 2900, 34000, 190000, 600000, 1000000], "Ni from the precursor alone, with no sink for its carbon": [13, 28, 190, 4500, 50000, 31000, 9600], "Ni from the precursor alone, if its residues can form solids, and its carbon graphite, with no barrier": [13, 28, 190, 4500, 50000, 31000, 9600], "atoms from AlH(CH3)2 alone, in one dose after a long exposure of the clean face": [3.1, 140, 2600, 29000, 140000, 470000, 1000000], "still_changing_in_the_last_cycle": "150 and 200 to 475 °C", "where_the_layer_swings_from_cycle_to_cycle_so_that_the_last_ones'_mean_is_given": "100 and 500 to 525 °C", "C left in broken ligands by its first dose": [0.046, 3.1, 9.4, 8.6, 7.8, 4.7, 0.021]}, "optB88-vdW": {"outcomes": {"50 °C": "unlimited growth, off the film's composition, with solid Al2O3 favoured; a dose converts or removes nearly all of the main solid within reach, so the amounts may depend on that assumed depth; the co-reactant by itself, from the clean face, goes on depositing its own metal", "75 °C": "unlimited growth, off the film's composition, with solid Al2O3 favoured; the co-reactant by itself, from the clean face, goes on depositing its own metal", "100 to 150 °C": "unlimited growth, off the film's composition, with solid C favoured; a dose converts or removes nearly all of the main solid within reach, so the amounts may depend on that assumed depth; the co-reactant by itself, from the clean face, goes on depositing its own metal", "175 °C": "unlimited growth, off the film's composition, with solid C favoured; the co-reactant by itself, from the clean face, goes on depositing its own metal", "200 °C": "unlimited growth, off the film's composition, with solid C favoured; a dose converts or removes nearly all of the main solid within reach, so the amounts may depend on that assumed depth; the co-reactant by itself, from the clean face, goes on depositing its own metal", "225 °C": "unlimited growth, off the film's composition, with solid C favoured; the co-reactant by itself, from the clean face, goes on depositing its own metal", "250 to 275 °C": "unlimited growth, off the film's composition, with solid C favoured; a dose converts or removes nearly all of the main solid within reach, so the amounts may depend on that assumed depth; the co-reactant by itself, from the clean face, goes on depositing its own metal", "300 to 350 °C": "unlimited growth, off the film's composition, with solid C favoured; the co-reactant by itself, from the clean face, goes on depositing its own metal", "375 to 400 °C": "the cycles deposit an excess of the co-reactant's metal, with solid C favoured; the co-reactant by itself, from the clean face, goes on depositing its own metal", "425 to 450 °C": "unlimited growth, off the film's composition, with solid C favoured; the co-reactant by itself, from the clean face, goes on depositing its own metal", "475 to 625 °C": "unlimited growth, off the film's composition, with solid C favoured; a dose converts or removes nearly all of the main solid within reach, so the amounts may depend on that assumed depth; the co-reactant by itself, from the clean face, goes on depositing its own metal", "650 °C": "unlimited growth, off the film's composition; a dose converts or removes nearly all of the main solid within reach, so the amounts may depend on that assumed depth; the co-reactant by itself, from the clean face, goes on depositing its own metal"}, "°C": [100, 150, 200, 250, 300, 350, 400], "Ni in a cycle": [41, 100, 1000, 7700, 25000, 0.0091], "Al in a cycle": [170, 1500, 12000, 63000, 190000, 180000, 160000], "Ni from the precursor alone, with no sink for its carbon": [23, 82, 900, 6600, 30000, 31000, 8000], "Ni from the precursor alone, if its residues can form solids, and its carbon graphite, with no barrier": [23, 82, 900, 6500, 30000, 31000, 8000], "atoms from AlH(CH3)2 alone, in one dose after a long exposure of the clean face": [100, 1300, 9800, 48000, 140000, 260000, 350000], "still_changing_in_the_last_cycle": "100 to 150, 275 to 300 and 350 to 425 °C", "where_the_layer_swings_from_cycle_to_cycle_so_that_the_last_ones'_mean_is_given": "450 to 475 °C", "C left in broken ligands by its first dose": [2.1, 11, 9.6, 9.1, 3.8, 0.44, 0.46]}, "RPBE": {"outcomes": {"50 °C": "growth, off the film's composition; a dose converts or removes nearly all of the main solid within reach, so the amounts may depend on that assumed depth; the co-reactant by itself, from the clean face, goes on depositing its own metal", "75 °C": "the cycles deposit an excess of the co-reactant's metal, off the film's composition; a dose converts or removes nearly all of the main solid within reach, so the amounts may depend on that assumed depth", "100 °C": "self-limited growth, off the film's composition; a dose converts or removes nearly all of the main solid within reach, so the amounts may depend on that assumed depth", "125 °C": "self-limited growth, off the film's composition, with solid Al2O3 favoured; a dose converts or removes nearly all of the main solid within reach, so the amounts may depend on that assumed depth", "150 °C": "growth, with solid C favoured; the co-reactant by itself, from the clean face, goes on depositing its own metal", "175 °C": "growth, with solid C favoured; a dose converts or removes nearly all of the main solid within reach, so the amounts may depend on that assumed depth; the co-reactant by itself, from the clean face, goes on depositing its own metal", "200 to 225 °C": "unlimited growth, off the film's composition, with solid C favoured; a dose converts or removes nearly all of the main solid within reach, so the amounts may depend on that assumed depth; the co-reactant by itself, from the clean face, goes on depositing its own metal", "250 °C": "unlimited growth, off the film's composition, with solid C favoured; the co-reactant by itself, from the clean face, goes on depositing its own metal", "275 to 350 °C": "unlimited growth, off the film's composition, with solid C favoured; the co-reactant by itself, from the clean face, goes on depositing its own metal; the precursor by itself deposits more if its residues can form Ni3C (which is unstable to its elements at 300 °C, and so stands for an impure film)", "375 to 400 °C": "unlimited growth, off the film's composition, with solid C favoured; a dose converts or removes nearly all of the main solid within reach, so the amounts may depend on that assumed depth; the co-reactant by itself, from the clean face, goes on depositing its own metal; the precursor by itself deposits more if its residues can form Ni3C (which is unstable to its elements at 300 °C, and so stands for an impure film)", "425 to 475 °C": "unlimited growth, off the film's composition, with solid C favoured; a dose converts or removes nearly all of the main solid within reach, so the amounts may depend on that assumed depth; the co-reactant by itself, from the clean face, goes on depositing its own metal", "500 to 650 °C": "unlimited growth, off the film's composition; a dose converts or removes nearly all of the main solid within reach, so the amounts may depend on that assumed depth; the co-reactant by itself, from the clean face, goes on depositing its own metal"}, "°C": [100, 150, 200, 250, 300, 350, 400], "Ni in a cycle": [20, 5.2, 29, 83, 430, 2200, 6700], "Al in a cycle": [40, 5.1, 58, 780, 6200, 32000, 71000], "Ni from the precursor alone, with no sink for its carbon": [0.05, 1.0, 9.2, 140, 1900, 3100, 3500], "the same if its residues can form solids": [0.05, 1.0, 9.4, 170, 2500, 17000, 16000], "Ni from the precursor alone, if its residues can form solids, and its carbon graphite, with no barrier": [0.05, 1.0, 8.7, 120, 1500, 8100, 15000], "atoms from AlH(CH3)2 alone, in one dose after a long exposure of the clean face": [0.091, 3.8, 65, 790, 6200, 31000, 64000], "still_changing_in_the_last_cycle": "150, 375 and 425 °C", "where_the_layer_swings_from_cycle_to_cycle_so_that_the_last_ones'_mean_is_given": "450 to 475 °C", "C left in broken ligands by its first dose": [0.067, 5.0, 5.0, 4.1, 3.4, 3.0, 1.6]}, "rev-vdW-DF2, if every adsorbate crowds every other": {"50 °C": "no growth of NiAl, with solid Al2O3 favoured", "75 °C": "self-limited growth, off the film's composition, with solid Al2O3 favoured", "100 °C": "unlimited growth, off the film's composition, with solid Al2O3 favoured; the co-reactant by itself, from the clean face, goes on depositing its own metal", "125 °C": "no growth of NiAl, with solid Al2O3 favoured; the co-reactant by itself, from the clean face, goes on depositing its own metal", "150 °C": "unlimited growth, off the film's composition, with solid Al2O3 favoured; the co-reactant by itself, from the clean face, goes on depositing its own metal", "175 °C": "unlimited growth, off the film's composition, with solid C favoured; the co-reactant by itself, from the clean face, goes on depositing its own metal", "200 °C": "unlimited growth, off the film's composition, with solid C favoured; a dose converts or removes nearly all of the main solid within reach, so the amounts may depend on that assumed depth; the co-reactant by itself, from the clean face, goes on depositing its own metal", "225 to 350 °C": "unlimited growth, off the film's composition, with solid C favoured; the co-reactant by itself, from the clean face, goes on depositing its own metal", "375 °C": "unlimited growth; the co-reactant by itself, from the clean face, goes on depositing its own metal", "400 °C": "unlimited growth, off the film's composition", "425 to 475 °C": "unlimited growth, off the film's composition, with solid Al2O3 favoured", "500 to 550 °C": "unlimited growth, off the film's composition", "575 °C": "unlimited growth", "600 °C": "unlimited growth; the co-reactant by itself, from the clean face, goes on depositing its own metal", "625 to 650 °C": "unlimited growth, off the film's composition; the co-reactant by itself, from the clean face, goes on depositing its own metal"}}, "one_simulated_cycle": {"about": "Cycle 100 of rev-vdW-DF2's simulation at 50 °C, on each nm². Only the largest amounts are given.", "doses": [{"dose": "Ni(dmap)2", "gases_given_off_less_taken_up": {"Ni(dmap)2(g)": -10, "CH3N(CH3)CH2C(CH3)O(g)": 9.9, "AlH2(dmap)(g)": 5.6, "H2(g)": 2.2, "Al(dmap)(CH3)2(g)": 1.6, "[AlH(CH3)2]2(g)": 0.95, "Al(CH3)3(g)": 0.11}, "left_after_its_purge": {"H*": 6.3, "Ni*": 4.2, "O*": 3.3, "CH3CCH*": 2.9, "AlH2(dmap)*": 2.8, "CH3NCH*": 0.73}, "change_in_solids": {"NiAl(s)": 11, "Ni2Al3(s)": -2.0, "NiAl3(s)": -1.2}}, {"dose": "AlH(CH3)2", "gases_given_off_less_taken_up": {"AlH(CH3)2(g)": -67, "Al(CH3)3(g)": 53, "H2(g)": 35, "[AlH(CH3)2]2(g)": -8.3, "AlH2(dmap)(g)": 2.8, "CH3N(CH3)CH2C(CH3)O(g)": 0.15, "Al(dmap)(CH3)2(g)": 0.035}, "left_after_its_purge": {"H*": 7.1, "Al*": 6.3, "AlH2(CH3)*": 6.1, "O*": 3.3, "CH3CCH*": 2.9, "Al(CH3)*": 0.74}, "change_in_solids": {"NiAl(s)": -11, "Ni2Al3(s)": 5.9, "NiAl3(s)": 3.4, "Ni3Al4(s)": 0.029}}], "atoms_still_piling_up_in_each_cycle": {"O": 0.0081}}, "simulated_window_up_to_400_°C": {"rev-vdW-DF2": "none", "r²SCAN+rVV10": "none", "optB88-vdW": "none", "RPBE": "none", "agreement": "No functional has one.", "rev-vdW-DF2, if every adsorbate crowds every other": "none", "rev-vdW-DF2, if the steps whose tops weren't found have no barrier": "none", "self-limited growth, without the window's other conditions": {"rev-vdW-DF2": "none", "r²SCAN+rVV10": "50 °C", "optB88-vdW": "none", "RPBE": "100 to 125 °C"}}}